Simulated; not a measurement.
{"formula": "FeNiP4", "space_group": "P2/m", "property": "magnetic moments under pressure", "method": {"name": "r²SCAN, from cells of slightly less and more volume with the shape and atoms relaxed, at 0 K", "program": "dft", "known_error": "In our tests of r²SCAN on three strongly magnetic metals, the net moment's fall with pressure was within 12% of the measured one in two of them, but three times too small in YFe₂, and in 29 crystals whose d ln m/d ln V was 1 or more, another meta-GGA found no magnetic order in half, and typically differed by a factor of two in the rest."}, "notes": ["The remaining notes are on the crystal's structure and ground state.", "r²SCAN puts the magnetic metals Cr, Fe and Co too low in energy beside many of their compounds, so one that has been made can seem unstable, most of all where that element is among its competing phases.", "r²SCAN can give a metal moments that are too large, or that the real one lacks, and can choose the wrong order."], "caution": "The crystal's structure or ground state is in some doubt; see the notes after the results.", "structure": {"cell": {"a": 4.757, "b": 3.006, "c": 5.565, "beta": 90.17}, "sites": [["Fe", "1a", 0, 0, 0], ["Ni", "1h", 0.5, 0.5, 0.5], ["P", "2m", 0.175, 0, 0.3687], ["P", "2n", 0.3187, 0.5, 0.876]], "relaxed_in": "r²SCAN", "starting_structure": "a calculated one from the Open Quantum Materials Database"}, "values": {"log_moment_slope_with_log_volume": 2.09, "hydrostatic_bulk_modulus_GPa": 156}, "ground_state": {"method": "r²SCAN", "program": "dft", "energy_above_hull_meV_per_atom": 15, "magnetic_order": "antiferromagnetic", "kind_of_order_is_decided_in_this_method": false}, "notes_on_the_results": {"notes": ["With 2% less and more volume (steps of 0.02 in ln V), and the shape and atoms relaxed, in the same magnetic order, the pressure changes by +3.24 and −2.98 GPa, which is a bulk modulus of 156 GPa. Each 1% of volume changes a by 0.16%, b by 0.58% and c by 0.26%, and the angles too.", "The integral of the spin density's size, which is 0.16 μB per atom, changes by −3.83% when squeezed and by +4.52% when stretched, so d ln m/d ln V is 2.09.", "The remaining notes are on the crystal's structure and ground state.", "The magnetic order is undecided, since the lowest states are too close to rank with confidence."]}, "run_times": {"this_property": ["r²SCAN relaxation in a fixed cell, 9 runs (12 atoms, 528 k-points, spin-polarised): from 28 s (2 steps) to 41 s (3 steps) on 16 vCPUs (AMD EPYC), summing to 5.2 min."]}}